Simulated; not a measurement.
{"formula": "SrBi2B4O10", "space_group": "P-1", "property": "elastic stiffness", "method": {"name": "r²SCAN, from the stresses under strains of about 1% with the atoms relaxed, at 0 K", "program": "dft", "known_error": "In our tests of r²SCAN on semiconductors and insulators without moments, the bulk modulus was typically 6% from the measured one (167 crystals), and the shear modulus 4%, mostly too high (57)."}, "notes": ["The constants are the independent ones, in Voigt's notation, with x along a and y in the plane of a and b.", "The first three moduli are a polycrystal's, as Hill's means of Reuss's and Voigt's bounds, and they give the sound speeds and the Debye temperature. The hydrostatic bulk modulus is a single crystal's, in the limit of zero pressure. The minimum conductivity is Cahill's estimate of what vibrations alone would carry in the same solid fully disordered, at high temperature, and isn't the crystal's.", "An elastically stable crystal can still have unstable vibrations.", "The values leave out spin–orbit coupling.", "The remaining notes are on the crystal's structure and ground state.", "With spin–orbit coupling a gap in r²SCAN is usually too narrow, so it needn't be nearer the real one than the gap without."], "caution": "Some of these results are doubtful; see the notes after them.", "structure": {"cell": {"a": 6.814, "b": 6.896, "c": 9.823, "alpha": 96.16, "beta": 109.12, "gamma": 101.61}, "sites": [["Sr", "2i", 0.0344, 0.3488, 0.166], ["Bi", "2i", 0.2653, 0.8613, 0.3361], ["Bi", "2i", 0.3017, 0.4775, 0.5978], ["B", "2i", 0.1542, 0.8921, 0.6326], ["B", "2i", 0.2005, 0.1998, 0.8248], ["B", "2i", 0.3975, 0.7042, 0.073], ["B", "2i", 0.4136, 0.2498, 0.0956], ["O", "2i", 0.0595, 0.317, 0.7493], ["O", "2i", 0.0824, 0.6842, 0.6056], ["O", "2i", 0.1149, 0.985, 0.7516], ["O", "2i", 0.211, 0.6681, 0.0947], ["O", "2i", 0.2202, 0.2085, 0.982], ["O", "2i", 0.2513, 0.9941, 0.5517], ["O", "2i", 0.3553, 0.6073, 0.4142], ["O", "2i", 0.3964, 0.7269, 0.933], ["O", "2i", 0.4125, 0.2799, 0.8176], ["O", "2i", 0.4226, 0.2774, 0.2363]], "relaxed_in": "r²SCAN", "starting_structure": "a calculated one from the Materials Project"}, "values": {"bulk_modulus_GPa": 59.3, "shear_modulus_GPa": 34.4, "young_modulus_GPa": 86.4, "poisson_ratio": 0.26, "elastically_stable": true, "elastic_constants_GPa": {"C11": 146, "C12": 26.5, "C13": 53.4, "C22": 71.7, "C23": 32.9, "C33": 155, "C44": 27.6, "C55": 59.2, "C66": 27.2, "C14": 5.3, "C15": 0.6, "C16": 2.6, "C24": -7.8, "C25": -6.6, "C26": -10.0, "C34": 5.4, "C35": 0.4, "C36": -8.5, "C45": -2.0, "C46": -10.5, "C56": 0.0}, "density_g_per_cm3": 5.61, "hydrostatic_bulk_modulus_GPa": 52.1, "bulk_modulus_bounds_GPa": [52.1, 66.5], "shear_modulus_bounds_GPa": [28.6, 40.1], "universal_anisotropy_index": 2.3, "bulk_over_shear_modulus": 1.73, "young_moduli_along_x_y_z_GPa": [118, 51.9, 125], "linear_compressibilities_along_x_y_z_per_TPa": [3.04, 13.4, 2.78], "longitudinal_sound_speed_km_per_s": 4.33, "transverse_sound_speed_km_per_s": 2.48, "mean_sound_speed_km_per_s": 2.75, "debye_temperature_K": 354, "minimum_lattice_thermal_conductivity_W_per_m_K": 0.97}, "ground_state": {"method": "r²SCAN", "program": "dft", "energy_above_hull_meV_per_atom": 0, "magnetic_order": "none"}, "notes_on_the_results": {"notes": ["The crystal is so anisotropic that its polycrystal's shear modulus, and what follows from that, is only a rough guide.", "The remaining notes are on the crystal's structure and ground state.", "Without spin–orbit coupling, a wide gap in r²SCAN of an oxide of Bi is typically within about 10% of the measured edge of absorption."]}, "run_times": {"this_property": ["r²SCAN relaxation in a fixed cell for the elastic constants, 13 runs (34 atoms, 60 k-points): from 32 s (4 steps) to 77 s (8 steps) on 16 vCPUs (AMD EPYC), summing to 12 min."]}}